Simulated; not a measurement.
{"formula": "Cs2KCo(CN)6", "space_group": "P2_1/c", "property": "spin–orbit splittings at the band edges", "method": {"name": "r²SCAN with spin–orbit coupling", "program": "dft", "known_error": "In our tests on 11 semiconductors with no atom heavier than tellurium, r²SCAN's split-off energies were typically 5% under the measured ones (in Carrier and Wei, arXiv:cond-mat/0403409), while its gaps are usually too narrow, and its spin splittings have had only one test against measurement (Sakano et al., arXiv:1205.3005)."}, "notes": ["The bands, and so the gap, were made self-consistent with spin–orbit coupling, with no atom moved.", "The crystal has an inversion, which with time reversal keeps every level twofold, so no band's spins are split.", "Coordinates of k are in the reciprocal axes of the conventional cell.", "The remaining notes are on the crystal's structure and ground state.", "The gap in r²SCAN is typically 20 to 30% too narrow, by our tests.", "r²SCAN puts the magnetic metals Cr, Fe and Co too low in energy beside many of their compounds, so this crystal's energy above the hull may be too high."], "values": {"r²SCAN_gap_without_the_coupling_eV": 4.89, "r²SCAN_gap_with_the_coupling_eV": 4.86, "valence_top_at": "zone-boundary point k = (0.5, 0.5, −0.5)", "conduction_bottom_at": "zone-boundary point k = (0.5, 0.5, −0.5)", "valence_spin_splitting_meV": 0, "valence_spin_splitting_coefficient_α_eV_Å": 0, "conduction_spin_splitting_meV": 0, "conduction_spin_splitting_coefficient_α_eV_Å": 0}, "structure": {"cell": {"a": 7.655, "b": 8.116, "c": 13.365, "beta": 124.32}, "sites": [["Cs", "4e", 0.2251, 0.0698, 0.7482], ["K", "2a", 0, 0, 0], ["Co", "2d", 0.5, 0, 0.5], ["C", "4e", 0.2693, 0.1263, 0.4686], ["C", "4e", 0.3362, 0.6918, 0.9597], ["C", "4e", 0.4099, 0.0225, 0.3382], ["N", "4e", 0.1236, 0.2035, 0.4469], ["N", "4e", 0.2325, 0.6903, 0.4335], ["N", "4e", 0.355, 0.0398, 0.2381]], "relaxed_in": "r²SCAN", "starting_structure": "a calculated one from the Materials Project"}, "ground_state": {"method": "r²SCAN", "program": "dft", "energy_above_hull_meV_per_atom": 25, "magnetic_order": "none"}, "notes_on_the_results": {"notes": ["Without the coupling, neither edge is a threefold level that lies clear of the other bands, so no split-off energy is given."]}, "run_times": {"this_property": ["r²SCAN+SOC single point with band energies (32 atoms, 18 k-points, with a search for the band edges over many further k-points): 37 s on 16 vCPUs (AMD EPYC)."]}}